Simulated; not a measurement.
{"formula": "AgScO2", "space_group": "R-3m", "property": "point defect", "of": {"defect": "Zr on Sc's site"}, "method": {"name": "HSE06 supercell at one k-point, with the atoms held where r²SCAN left them after a search in PBEsol, and corrected for its size", "program": "VASP 6.6.1, with our DFT code for the band gap and the permittivities, and pydefect 0.10.1 for the correction", "known_error": "Twenty donors' levels were 0.13 eV from measured ones on average, but the eight deeper than 0.1 eV were 0.3 off and the worst 1.2."}, "notes": ["Charges from +1 to −1 were calculated, in a supercell of 64 atoms whose images lie 9.7 Å apart. There, at one mean-value k-point, away from Γ, VASP relaxed ten defect structures with PBEsol, and then, with r²SCAN, the best at each charge that the defect held. A relaxation stops, often at its first step in the second functional, once it is predicted to gain under 4 meV more in the first or 8 meV in the second, and that gain is counted. One that runs out of steps may have up to 50 meV left. The size correction (after Kumagai and Oba) uses a static permittivity of 8.4 to 14.1 by axis.", "Where Zr has a partly filled d or f shell, its levels are less sure, since its structures and spins come from semilocal functionals, and a hybrid too can misplace such a shell.", "Each charge's spin was chosen at a k-point that splits degenerate levels, and in PBEsol unless another came close there, so a higher one may be the true one. Only the nearest neighbours are listed, so longer bonds may be left out.", "The remaining notes are on the crystal's structure and ground state.", "r²SCAN puts Cu's and Ag's filled d levels too high, so such a compound's gap is typically 0.8 to 1.5 eV too narrow, and can close."], "caution": "Some of these results are doubtful; see the notes after them.", "values": {"host_band_gap_eV": 3.51, "stable_charges": null, "transition_levels": [{"charges": "+1/-1", "above_valence_band_eV": null, "below_conduction_band_eV": null}]}, "structure": {"cell": {"a": 3.204, "c": 18.604}, "sites": [["Ag", "3a", 0, 0, 0], ["Sc", "3b", 0, 0, 0.5], ["O", "6c", 0, 0, 0.1116]], "relaxed_in": "r²SCAN", "starting_structure": "a calculated one from the Materials Project"}, "ground_state": {"method": "r²SCAN", "program": "our DFT code", "energy_above_hull_meV_per_atom": 0, "magnetic_order": "none"}, "notes_on_the_results": {"notes": ["VASP then ran HSE06 on two of the defect's structures and on the perfect cell, with the atoms held. Those are the states that were stable in r²SCAN or might become so, with any other spin that lay lowest in PBEsol but that neither of the two could hold, and the hybrid hasn't tested any other charge. The valence-band top is the perfect cell's highest level, moved by r²SCAN's step from its k-point to the true top, and the gap of 3.5 eV is HSE06's by our DFT code.", "As the Fermi level rises through the gap, the defect's charge seems to go from +1 to −1. (+1/−1) isn't settled: at a charge of 0, the search for a trapped electron found only one that has at most a quarter of its orbital on any one atom, and whose depth this method can't give. Such a carrier can still be a small polaron that one atom shares with its neighbours. By r²SCAN or r²SCAN+rVV10, with the self-interaction taken out, most that we examined had over two thirds of their orbital on seven atoms. Whatever that state's energy, the charges +1 and −1 cross 3.27 eV above the valence-band top and 0.24 eV below the conduction-band bottom, so the donor level is at least that deep. The charge of −1 may not be stable at all, since the state at a charge of 0 may lie lower.", "Counting from the valence-band top, the study from r²SCAN's energies, in the same gap, has (+1/−1) unsettled at 3.19 eV.", "At a charge of +1, it has 6 O at 2.10 Å, where Sc had 6 O at 2.11 Å. At a charge of −1, it has 6 O at 2.06 to 2.22 Å, where Sc had 6 O at 2.11 Å, and lies 0.3 Å off the site.", "HSE06 often makes so wide a gap too narrow, by a few tenths of an eV or, in the widest, by over 2 eV, so levels may lie further from one edge or both than is given, and one just inside the true gap may be missed."]}, "run_times": {"this_property": ["Our DFT code, r²SCAN single point (4 atoms, 196 k-points): 5 s on 4 vCPUs (AMD EPYC).", "Our DFT code, HSE06 single point with band energies, 2 runs (4 atoms, 196 k-points): 13 s (bands at 1 k-point) and 21 s (bands at 2 k-points) on 16 vCPUs (AMD EPYC).", "Our DFT code, r²SCAN single point with band energies (4 atoms, 432 k-points, bands at 4 k-points): 6 s on 4 vCPUs (AMD EPYC).", "Our DFT code, r²SCAN DFPT Γ-point phonons, permittivity and Born charges with their ground state (4 atoms, 196 k-points, further k-points of its own for the field's response): 20 s on 4 vCPUs (AMD EPYC).", "pydefect, finite-size charge corrections, 15 runs: 2 to 4 s each on 4 vCPUs, summing to 51 s.", "Its runs, timed or not, include those on the perfect crystal, and the semilocal search for the defect's structures."]}}